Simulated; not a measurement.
{"formula": "CsNaTcO4", "space_group": "I-4", "property": "relaxed structure and formation energy", "method": {"name": "r²SCAN+rVV10", "program": "dft"}, "notes": ["A learned potential took the relaxation's first steps, and DFT finished it. No distortion of lower symmetry was looked for, except any that an order of spins or orbitals brings, so the crystal may be unstable against one.", "The hull is built from a list of measured and predicted phases of these elements, in the same method. Most of those were relaxed by a learned potential and then loosely by DFT, which in a few left the potential's cell as it was.", "In our tests the cohesive energies of 22 transition metals missed by 0.4 eV per atom on average, and a compound carries its elements' errors in proportion.", "The density takes Tc's mass number as 98.", "The formation energy is relative to bcc Cs, bcc Na, hcp Tc and O₂ molecules.", "Our list of phases has no other structure of this formula, so none was compared.", "Technetium has no stable isotope, so this crystal is radioactive.", "Its gap is called direct or indirect in the zone of the magnetic cell, which is twice as large as the crystal's primitive cell and folds its bands.", "Without a U, the gap in r²SCAN+rVV10 of a compound with moments on an open d shell can be several times too narrow.", "r²SCAN+rVV10 can choose the wrong magnetic order, or give one to a crystal that really has none."], "caution": "Some of these results are doubtful; see the notes after them.", "structure": {"cell": {"a": 6.324, "c": 8.264}, "sites": [["Cs", "2a", 0, 0, 0], ["Na", "2b", 0, 0, 0.5], ["Tc", "2c", 0, 0.5, 0.25], ["O", "8g", 0.1075, 0.2841, 0.3573]], "relaxed_in": "r²SCAN+rVV10", "before_relaxation": {"source": "a calculated one from the Alexandria database", "space_group": "I-4", "cell": {"a": 6.379, "c": 8.894}, "sites": [["Cs", "2a", 0, 0, 0], ["Na", "2b", 0, 0, 0.5], ["Tc", "2c", 0, 0.5, 0.25], ["O", "8g", 0.1018, 0.2917, 0.3639]]}}, "values": {"formation_energy_eV_per_atom": -1.767, "energy_above_hull_meV_per_atom": 109, "cohesive_energy_eV_per_atom": 4.62, "band_gap_eV": 0.7, "gap_is_direct": true, "least_direct_gap_eV": 0.7, "density_g_per_cm3": 3.19, "volume_Å3_per_atom": 23.61, "magnetic_order": "antiferromagnetic", "kind_of_order_is_decided_in_this_method": false, "net_moment_μB_per_formula_unit": 0.0, "dimensions_of_bonding": 3, "is_polar": false, "nearest_neighbours_Å": {"Tc–O": 1.76, "Na–O": 2.25, "Cs–O": 3.07}, "neighbours": {"Cs": "8 O (4 at 3.07 and 4 at 3.52 Å)", "Na": "4 O at 2.25 Å [NaO₄ tetrahedron, angles 106 to 117°]", "Tc": "4 O at 1.76 Å [TcO₄ tetrahedron, angles 105 to 120°]", "O": "1 Tc at 1.76 Å, 1 Na at 2.25 Å and 2 Cs at 3.07 and 3.52 Å"}, "shortest_distances_of_other_pairs_Å": {"Cs–Tc": 3.78, "Na–Tc": 3.78}, "lowest_mixture_of_other_formulas": [{"formula": "Cs3Tc2O8", "space_group": "R-3m", "share_of_atoms": 0.619, "formation_energy_eV_per_atom": -1.91, "structure_is_from": "Alexandria"}, {"formula": "Na3TcO4", "space_group": "P2/c", "share_of_atoms": 0.381, "formation_energy_eV_per_atom": -1.82, "structure_is_by_analogy": true}], "energy_above_that_mixture_meV_per_atom": 109}, "notes_on_the_results": {"notes": ["Through its 4 O, Na shares corners with 4 Tc. Through its 4 O, Tc shares corners with 4 Na. That count leaves out Cs.", "The magnetic order is undecided, since the lowest states are too close to rank with confidence.", "The gap depends on the order: in r²SCAN+rVV10 and on the same k-points, another state, with a net moment of 1.0 μB per formula unit, has a gap that is 0.11 eV narrower."], "on_the_method": {"known_error": "On compounds with a large volume per atom in our tests, it missed measured formation enthalpies by 0.06 eV per atom and volumes by 1.7% on average. Its competing phases and elements may have used any of our builds. Put on one zero, their energies agreed within 0.13 meV per atom in nine of ten, but about one magnetic run in fifty ended in another state."}}, "run_times": {"relaxation_and_ground_state": ["The learned potential PET-MAD, first guess at the structure, which DFT may not use (7 atoms): 9 s on 4 vCPUs (Intel Xeon).", "r²SCAN+rVV10 single point, 6 runs (7 atoms): from 8 s (5×5×5 k-mesh, light settings) to 27 s (6×6×6 k-mesh, spin-polarised) on 4 vCPUs (Intel Xeon), summing to 1.7 min.", "r²SCAN+rVV10 single point, 6 runs (14 atoms, spin-polarised): from 6 s (64 k-points, light settings) to 15 s (72 k-points, light settings) on 16 vCPUs (Intel Xeon), summing to 60 s.", "r²SCAN+rVV10 relaxation, 4 runs (spin-polarised): from 7 s (7 atoms, 5×5×5 k-mesh, 2 steps) to 12 s (14 atoms, 64 k-points, 7 steps) on 16 vCPUs, summing to 37 s.", "r²SCAN+rVV10 single point with band energies, 2 runs (14 atoms, 108 k-points, spin-polarised): 12 s (bands at 25 k-points) and 41 s (bands at 132 k-points) on 16 vCPUs (Intel Xeon).", "Together these used 47 vCPU-minutes."]}}